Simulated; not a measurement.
{"formula": "Sc2AlSn2", "space_group": "Immm", "property": "relaxed structure and formation energy", "method": {"name": "r²SCAN", "program": "dft", "known_error": "On alloys and other crystals with few anions or none in our tests, it missed measured formation enthalpies by 0.05 eV per atom and volumes by 1.5% on average. Its competing phases and elements may have used any of our builds. Put on one zero, their energies agreed within 0.13 meV per atom in nine of ten, but about one magnetic run in fifty ended in another state."}, "notes": ["The values with spin–orbit coupling rest on a further run, with no atom moved. All the others leave it out.", "The hull is built from a list of measured and predicted phases of these elements, in the same method. Most of those were relaxed by a learned potential and then loosely by DFT, which in a few left the potential's cell as it was.", "In our tests the cohesive energies of 22 transition metals missed by 0.4 eV per atom on average, and a compound carries its elements' errors in proportion.", "The states at the Fermi level are averaged over about 0.1 eV.", "The formation energy is relative to hcp Sc (ferromagnetic in r²SCAN, unlike the real metal; the moments lower that metal by about 40 meV per Sc atom), fcc Al and grey Sn.", "r²SCAN puts grey tin, the reference for Sn, about 0.1 eV per atom too far below white tin, the metal (against the real difference in Mehl et al., arXiv:2010.07168). So a metal's formation energy can be about 0.1 eV too high for each Sn atom, as our fit to measured intermetallics also finds, with a wide scatter. That changes its energy above the hull only where elemental Sn is a competing phase."], "structure": {"cell": {"a": 4.122, "b": 6.535, "c": 8.368}, "sites": [["Sc", "4i", 0, 0, 0.2848], ["Al", "2b", 0, 0.5, 0.5], ["Sn", "4g", 0, 0.2817, 0]], "relaxed_in": "r²SCAN", "before_relaxation": {"source": "a guess, made by putting other elements into a structure that a learned potential had relaxed, and scaling its cell", "space_group": "Immm", "cell": {"a": 4.181, "b": 6.098, "c": 8.616}, "sites": [["Sc", "4i", 0, 0, 0.2876], ["Al", "2b", 0, 0.5, 0.5], ["Sn", "4g", 0, 0.2842, 0]]}}, "values": {"formation_energy_eV_per_atom": -0.458, "energy_above_hull_meV_per_atom": 136, "cohesive_energy_eV_per_atom": 4.09, "band_gap_eV": 0.0, "states_at_fermi_level_per_eV_per_atom": 0.49, "unenhanced_sommerfeld_coefficient_mJ_per_K2_per_mol_of_atoms": 1.15, "density_g_per_cm3": 5.22, "volume_Å3_per_atom": 22.54, "magnetic_order": "none", "formation_energy_with_spin_orbit_eV_per_atom": -0.459, "band_gap_with_spin_orbit_eV": 0.0, "states_at_fermi_level_with_spin_orbit_per_eV_per_atom": 0.49, "dimensions_of_bonding": 3, "is_polar": false, "nearest_neighbours_Å": {"Al–Sn": 2.76, "Sc–Sn": 3.01}, "neighbours": {"Sc": "6 Sn (2 at 3.01 and 4 at 3.09 Å), 2 Al at 3.15 Å and 1 Sc at 3.60 Å", "Al": "4 Sn at 2.76 Å and 4 Sc at 3.15 Å", "Sn": "2 Al at 2.76 Å, 1 Sn at 2.85 Å and 6 Sc (2 at 3.01 and 4 at 3.09 Å)"}, "lowest_mixture_of_other_formulas": [{"formula": "ScSn", "space_group": "I4_1/amd", "share_of_atoms": 0.533, "formation_energy_eV_per_atom": -0.695, "structure_is_by_analogy": true}, {"formula": "ScAl3", "space_group": "Pm-3m", "share_of_atoms": 0.267, "formation_energy_eV_per_atom": -0.481, "structure_is_from": "the Materials Project"}, {"formula": "ScSn2", "space_group": "I4_1/amd", "share_of_atoms": 0.2, "formation_energy_eV_per_atom": -0.473, "structure_is_from": "the Materials Project"}], "energy_above_that_mixture_meV_per_atom": 136}, "notes_on_the_results": {"notes": ["DFT reaches this structure both by itself and after a learned potential has taken the relaxation's first steps. No distortion of lower symmetry was looked for, except any that an order of spins or orbitals brings, so the crystal may be unstable against one.", "Another structure of this formula, one built by analogy with a form of Sc₂AlSi₂, in space group P4/mbm, lies 22 meV per atom above the crystal.", "No lower state came from starting with parallel or opposed spins."]}, "run_times": {"relaxation_and_ground_state": ["The learned potential PET-MAD, first guess at the structure, which DFT may not use (5 atoms): 10 s on 4 vCPUs (Intel Xeon).", "r²SCAN single point, 10 runs: from 3 s (5 atoms, 288 k-points, light settings) to 8 s (10 atoms, 144 k-points, spin-polarised, light settings) on 4 vCPUs (AMD EPYC), summing to 61 s.", "r²SCAN single point, 2 runs (10 atoms, 144 k-points, spin-polarised, light settings): 4 to 11 s each on 16 vCPUs.", "r²SCAN relaxation, 3 runs (5 atoms): from 5 s (144 k-points, 4 steps) to 9 s (360 k-points, 5 steps) on 4 vCPUs (AMD EPYC), summing to 20 s.", "r²SCAN relaxation (5 atoms, 768 k-points, 5 steps): 8 s on 16 vCPUs (Intel Xeon).", "r²SCAN single point with band energies (5 atoms, 500 k-points, bands at 331 k-points): 11 s on 4 vCPUs (AMD EPYC).", "r²SCAN single point with density of states (5 atoms, 256 k-points, 2,048-point k-mesh for the density of states): 8 s on 4 vCPUs (AMD EPYC).", "r²SCAN+SOC single point with density of states (5 atoms, 256 k-points, 2,048-point k-mesh for the density of states): 32 s on 16 vCPUs (Intel Xeon).", "Together these used 22 vCPU-minutes."]}}